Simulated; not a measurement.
{"formula": "CsGd2Ag3Te5", "space_group": "Cmcm", "property": "shifts of the vibrations at Γ with pressure", "method": {"name": "harmonic modes at Γ, from force constants by displacements in r²SCAN+rVV10, in cells with 2% less and more volume, with the shape and atoms relaxed, in the same magnetic order", "program": "The DFT code, with our own scripts for the modes and their slopes", "known_error": "We haven't tested a magnet's slopes against measurement, but in 14 insulators without moments, half of 62 measured slopes, all under 10 cm⁻¹ per GPa, were met within 0.4."}, "notes": ["A Grüneisen parameter is −d ln ν/d ln V, and a slope is that times the frequency over the bulk modulus, both at zero pressure and 0 K.", "Under 50 cm⁻¹ neither a Grüneisen parameter nor a slope counts as a value, since a small error in the forces can change them much.", "In our tests, two codes' Grüneisen parameters differed by up to 0.15 for lines above 170 cm⁻¹, and mostly by up to 0.4 for those from 90 to 150, and none under 90 was compared. For a line near 90 cm⁻¹ that pressure softens fast, they were −5.9 and −4.4.", "Polar modes are taken at their transverse frequencies.", "The values leave out spin–orbit coupling.", "The remaining notes are on the crystal's structure and ground state.", "The gap in r²SCAN+rVV10 is typically 20 to 30% too narrow, by our tests.", "With spin–orbit coupling a gap in r²SCAN+rVV10 is usually too narrow, so it needn't be nearer the real one than the gap without.", "r²SCAN+rVV10 can choose the wrong magnetic order, or give one to a crystal that really has none."], "caution": "The crystal's structure or ground state is in some doubt; see the notes after the results.", "structure": {"cell": {"a": 4.556, "b": 16.175, "c": 18.611}, "sites": [["Cs", "4c", 0, 0.0573, 0.25], ["Ag", "4c", 0, 0.3407, 0.25], ["Ag", "8f", 0, 0.4169, 0.5317], ["Gd", "8f", 0, 0.1922, 0.594], ["Te", "4c", 0, 0.7442, 0.25], ["Te", "8f", 0, 0.1749, 0.0719], ["Te", "8f", 0, 0.4372, 0.1197]], "relaxed_in": "r²SCAN+rVV10", "starting_structure": "a measured one from the Crystallography Open Database"}, "values": {"highest_mode_slope_cm-1_per_GPa": 3.6, "highest_mode_gruneisen_parameter": 0.9, "least_gruneisen_parameter_of_modes_from_50_cm-1": 0.9, "modes": [{"frequency_cm-1": 24, "symmetry": "Au", "allowed_in": "neither Raman nor infrared", "gruneisen_parameter": null, "slope_cm-1_per_GPa": null, "kinetic_energy_and_motion": "Te 46%, Gd 30%, Ag 24%"}, {"frequency_cm-1": 25, "symmetry": "B1u", "allowed_in": "infrared", "gruneisen_parameter": null, "slope_cm-1_per_GPa": null, "kinetic_energy_and_motion": "Te 42%, Ag 32%, Gd 25%"}, {"frequency_cm-1": 29, "symmetry": "B1g", "allowed_in": "Raman", "gruneisen_parameter": null, "slope_cm-1_per_GPa": null, "kinetic_energy_and_motion": "Te 39%, Ag 25%, Cs 20%"}, {"frequency_cm-1": 32, "symmetry": "Ag", "allowed_in": "Raman", "gruneisen_parameter": null, "slope_cm-1_per_GPa": null, "kinetic_energy_and_motion": "Te 41%, Ag 26%, Cs 17%"}, {"frequency_cm-1": 39, "symmetry": "B2g", "allowed_in": "Raman", "gruneisen_parameter": null, "slope_cm-1_per_GPa": null, "kinetic_energy_and_motion": "Te 40%, Ag 31%, Gd 29%"}, {"frequency_cm-1": 39, "symmetry": "B2u", "allowed_in": "infrared", "gruneisen_parameter": null, "slope_cm-1_per_GPa": null, "kinetic_energy_and_motion": "Ag 49%, Te 43%"}, {"frequency_cm-1": 40, "symmetry": "B3g", "allowed_in": "Raman", "gruneisen_parameter": null, "slope_cm-1_per_GPa": null, "kinetic_energy_and_motion": "Te 34%, Ag 33%, Gd 26%"}, {"frequency_cm-1": 40, "symmetry": "B3u", "allowed_in": "infrared", "gruneisen_parameter": null, "slope_cm-1_per_GPa": null, "kinetic_energy_and_motion": "Ag 46%, Te 39%"}, {"frequency_cm-1": 41, "symmetry": "B1g", "allowed_in": "Raman", "gruneisen_parameter": null, "slope_cm-1_per_GPa": null, "kinetic_energy_and_motion": "Ag 47%, Te 38%"}, {"frequency_cm-1": 42, "symmetry": "B1u", "allowed_in": "infrared", "gruneisen_parameter": null, "slope_cm-1_per_GPa": null, "kinetic_energy_and_motion": "Ag 46%, Te 34%, Gd 18%"}, {"frequency_cm-1": 51, "symmetry": "B3g", "allowed_in": "Raman", "gruneisen_parameter": 2.0, "slope_cm-1_per_GPa": 2.6, "kinetic_energy_and_motion": "Ag 45%, Te 24%, Cs 23%"}, {"frequency_cm-1": 51, "symmetry": "B3u", "allowed_in": "infrared", "gruneisen_parameter": 1.9, "slope_cm-1_per_GPa": 2.6, "kinetic_energy_and_motion": "Cs 44%, Ag 33%, Te 22%"}, {"frequency_cm-1": 53, "symmetry": "B1g", "allowed_in": "Raman", "gruneisen_parameter": 1.8, "slope_cm-1_per_GPa": 2.5, "kinetic_energy_and_motion": "Ag 39%, Cs 37%, Te 22%"}, {"frequency_cm-1": 53, "symmetry": "Ag", "allowed_in": "Raman", "gruneisen_parameter": 1.7, "slope_cm-1_per_GPa": 2.4, "kinetic_energy_and_motion": "Ag 58%, Te 34%"}, {"frequency_cm-1": 55, "symmetry": "B2u", "allowed_in": "infrared", "gruneisen_parameter": 1.6, "slope_cm-1_per_GPa": 2.4, "kinetic_energy_and_motion": "Cs 43%, Ag 34%, Te 17%"}, {"frequency_cm-1": 56, "symmetry": "B3g", "allowed_in": "Raman", "gruneisen_parameter": 1.1, "slope_cm-1_per_GPa": 1.6, "kinetic_energy_and_motion": "Te 38%, Ag 32%, Gd 30%"}, {"frequency_cm-1": 58, "symmetry": "B2g", "allowed_in": "Raman", "gruneisen_parameter": 1.6, "slope_cm-1_per_GPa": 2.5, "kinetic_energy_and_motion": "Ag 44%, Te 34%, Gd 21%"}, {"frequency_cm-1": 58, "symmetry": "Au", "allowed_in": "neither Raman nor infrared", "gruneisen_parameter": 1.8, "slope_cm-1_per_GPa": 2.8, "kinetic_energy_and_motion": "Ag 48%, Te 35%, Gd 17%"}, {"frequency_cm-1": 62, "symmetry": "Ag", "allowed_in": "Raman", "gruneisen_parameter": 2.2, "slope_cm-1_per_GPa": 3.7, "kinetic_energy_and_motion": "Cs 62%, Ag 18%, Te 16%"}, {"frequency_cm-1": 63, "symmetry": "B1g", "allowed_in": "Raman", "gruneisen_parameter": 2.7, "slope_cm-1_per_GPa": 4.6, "kinetic_energy_and_motion": "Cs 39%, Gd 23%, Ag 22%"}, {"frequency_cm-1": 64, "symmetry": "B3u", "allowed_in": "infrared", "gruneisen_parameter": 2.8, "slope_cm-1_per_GPa": 4.7, "kinetic_energy_and_motion": "Cs 37%, Ag 29%, Te 17%"}, {"frequency_cm-1": 64, "symmetry": "B3g", "allowed_in": "Raman", "gruneisen_parameter": 2.7, "slope_cm-1_per_GPa": 4.7, "kinetic_energy_and_motion": "Cs 50%, Ag 24%"}, {"frequency_cm-1": 65, "symmetry": "B1u", "allowed_in": "infrared", "gruneisen_parameter": 2.8, "slope_cm-1_per_GPa": 4.9, "kinetic_energy_and_motion": "Cs 81%"}, {"frequency_cm-1": 67, "symmetry": "B2u", "allowed_in": "infrared", "gruneisen_parameter": 2.0, "slope_cm-1_per_GPa": 3.6, "kinetic_energy_and_motion": "Te 43%, Gd 29%, Ag 23%"}, {"frequency_cm-1": 73, "symmetry": "Ag", "allowed_in": "Raman", "gruneisen_parameter": 1.4, "slope_cm-1_per_GPa": 2.7, "kinetic_energy_and_motion": "Ag 46%, Te 36%, Gd 19%"}, {"frequency_cm-1": 74, "symmetry": "B3g", "allowed_in": "Raman", "gruneisen_parameter": 1.7, "slope_cm-1_per_GPa": 3.3, "kinetic_energy_and_motion": "Ag 42%, Te 23%, Gd 22%"}, {"frequency_cm-1": 76, "symmetry": "B2u", "allowed_in": "infrared", "gruneisen_parameter": 2.5, "slope_cm-1_per_GPa": 5.0, "kinetic_energy_and_motion": "Ag 44%, Cs 37%"}, {"frequency_cm-1": 78, "symmetry": "B1u", "allowed_in": "infrared", "gruneisen_parameter": 2.0, "slope_cm-1_per_GPa": 4.1, "kinetic_energy_and_motion": "Ag 90%; stretches Ag–Te"}, {"frequency_cm-1": 80, "symmetry": "B1u", "allowed_in": "infrared", "gruneisen_parameter": 2.1, "slope_cm-1_per_GPa": 4.4, "kinetic_energy_and_motion": "Ag 65%, Gd 25%; stretches Ag–Te"}, {"frequency_cm-1": 80, "symmetry": "Ag", "allowed_in": "Raman", "gruneisen_parameter": 1.6, "slope_cm-1_per_GPa": 3.3, "kinetic_energy_and_motion": "Gd 37%, Te 29%, Ag 26%"}, {"frequency_cm-1": 82, "symmetry": "B2u", "allowed_in": "infrared", "gruneisen_parameter": 2.1, "slope_cm-1_per_GPa": 4.6, "kinetic_energy_and_motion": "Ag 62%, Gd 23%; stretches Ag–Te"}, {"frequency_cm-1": 88, "symmetry": "B3g", "allowed_in": "Raman", "gruneisen_parameter": 1.4, "slope_cm-1_per_GPa": 3.2, "kinetic_energy_and_motion": "Ag 59%, Te 32%"}, {"frequency_cm-1": 90, "symmetry": "Ag", "allowed_in": "Raman", "gruneisen_parameter": 1.7, "slope_cm-1_per_GPa": 4.0, "kinetic_energy_and_motion": "Ag 48%, Te 22%, Gd 19%"}, {"frequency_cm-1": 99, "symmetry": "B2g", "allowed_in": "Raman", "gruneisen_parameter": 1.3, "slope_cm-1_per_GPa": 3.3, "kinetic_energy_and_motion": "Te 52%, Gd 48%"}, {"frequency_cm-1": 99, "symmetry": "Au", "allowed_in": "neither Raman nor infrared", "gruneisen_parameter": 1.4, "slope_cm-1_per_GPa": 3.6, "kinetic_energy_and_motion": "Te 50%, Gd 49%"}, {"frequency_cm-1": 99, "symmetry": "B1g", "allowed_in": "Raman", "gruneisen_parameter": 1.4, "slope_cm-1_per_GPa": 3.6, "kinetic_energy_and_motion": "Te 52%, Gd 45%"}, {"frequency_cm-1": 100, "symmetry": "B3u", "allowed_in": "infrared", "gruneisen_parameter": 1.4, "slope_cm-1_per_GPa": 3.8, "kinetic_energy_and_motion": "Te 50%, Gd 46%"}, {"frequency_cm-1": 109, "symmetry": "B1u", "allowed_in": "infrared", "gruneisen_parameter": 1.2, "slope_cm-1_per_GPa": 3.5, "kinetic_energy_and_motion": "Te 88%"}, {"frequency_cm-1": 110, "symmetry": "B2u", "allowed_in": "infrared", "gruneisen_parameter": 1.5, "slope_cm-1_per_GPa": 4.5, "kinetic_energy_and_motion": "Te 62%, Ag 25%; stretches Ag–Te"}, {"frequency_cm-1": 116, "symmetry": "B3g", "allowed_in": "Raman", "gruneisen_parameter": 1.5, "slope_cm-1_per_GPa": 4.6, "kinetic_energy_and_motion": "Te 74%, Ag 23%; stretches Ag–Te"}, {"frequency_cm-1": 116, "symmetry": "Ag", "allowed_in": "Raman", "gruneisen_parameter": 1.7, "slope_cm-1_per_GPa": 5.2, "kinetic_energy_and_motion": "Te 64%, Gd 20%, Ag 16%"}, {"frequency_cm-1": 117, "symmetry": "B3g", "allowed_in": "Raman", "gruneisen_parameter": 1.4, "slope_cm-1_per_GPa": 4.4, "kinetic_energy_and_motion": "Te 65%, Gd 25%"}, {"frequency_cm-1": 120, "symmetry": "Ag", "allowed_in": "Raman", "gruneisen_parameter": 1.4, "slope_cm-1_per_GPa": 4.6, "kinetic_energy_and_motion": "Te 78%, Ag 17%; stretches Ag–Te"}, {"frequency_cm-1": 121, "symmetry": "B1u", "allowed_in": "infrared", "gruneisen_parameter": 1.5, "slope_cm-1_per_GPa": 4.9, "kinetic_energy_and_motion": "Te 50%, Gd 38%"}, {"frequency_cm-1": 123, "symmetry": "B2u", "allowed_in": "infrared", "gruneisen_parameter": 1.2, "slope_cm-1_per_GPa": 3.8, "kinetic_energy_and_motion": "Te 96%"}, {"frequency_cm-1": 126, "symmetry": "B1u", "allowed_in": "infrared", "gruneisen_parameter": 1.2, "slope_cm-1_per_GPa": 4.1, "kinetic_energy_and_motion": "Te 83%"}, {"frequency_cm-1": 128, "symmetry": "Au", "allowed_in": "neither Raman nor infrared", "gruneisen_parameter": 2.4, "slope_cm-1_per_GPa": 8.2, "kinetic_energy_and_motion": "Te 70%, Ag 26%; stretches Ag–Te"}, {"frequency_cm-1": 128, "symmetry": "B3u", "allowed_in": "infrared", "gruneisen_parameter": 2.4, "slope_cm-1_per_GPa": 8.2, "kinetic_energy_and_motion": "Te 69%, Ag 26%; stretches Ag–Te"}, {"frequency_cm-1": 129, "symmetry": "Ag", "allowed_in": "Raman", "gruneisen_parameter": 1.2, "slope_cm-1_per_GPa": 4.2, "kinetic_energy_and_motion": "Te 55%, Gd 32%"}, {"frequency_cm-1": 129, "symmetry": "B2u", "allowed_in": "infrared", "gruneisen_parameter": 1.4, "slope_cm-1_per_GPa": 4.8, "kinetic_energy_and_motion": "Te 62%, Gd 33%; stretches Ag–Te"}, {"frequency_cm-1": 130, "symmetry": "B1g", "allowed_in": "Raman", "gruneisen_parameter": 2.3, "slope_cm-1_per_GPa": 7.9, "kinetic_energy_and_motion": "Te 74%, Ag 24%; stretches Ag–Te"}, {"frequency_cm-1": 130, "symmetry": "B2g", "allowed_in": "Raman", "gruneisen_parameter": 2.3, "slope_cm-1_per_GPa": 8.0, "kinetic_energy_and_motion": "Te 74%, Ag 24%; stretches Ag–Te"}, {"frequency_cm-1": 131, "symmetry": "B1u", "allowed_in": "infrared", "gruneisen_parameter": 1.6, "slope_cm-1_per_GPa": 5.6, "kinetic_energy_and_motion": "Te 65%, Gd 22%; stretches Ag–Te"}, {"frequency_cm-1": 131, "symmetry": "B3g", "allowed_in": "Raman", "gruneisen_parameter": 1.5, "slope_cm-1_per_GPa": 5.2, "kinetic_energy_and_motion": "Te 57%, Gd 28%"}, {"frequency_cm-1": 134, "symmetry": "Ag", "allowed_in": "Raman", "gruneisen_parameter": 1.3, "slope_cm-1_per_GPa": 4.6, "kinetic_energy_and_motion": "Te 68%, Gd 21%; stretches Ag–Te"}, {"frequency_cm-1": 135, "symmetry": "B2u", "allowed_in": "infrared", "gruneisen_parameter": 1.5, "slope_cm-1_per_GPa": 5.4, "kinetic_energy_and_motion": "Te 59%, Ag 21%, Gd 20%; stretches Ag–Te"}, {"frequency_cm-1": 138, "symmetry": "B3g", "allowed_in": "Raman", "gruneisen_parameter": 1.6, "slope_cm-1_per_GPa": 5.7, "kinetic_energy_and_motion": "Te 82%, Ag 17%; stretches Ag–Te"}, {"frequency_cm-1": 139, "symmetry": "Ag", "allowed_in": "Raman", "gruneisen_parameter": 1.5, "slope_cm-1_per_GPa": 5.6, "kinetic_energy_and_motion": "Te 58%, Ag 22%, Gd 19%; stretches Ag–Te"}, {"frequency_cm-1": 139, "symmetry": "B1u", "allowed_in": "infrared", "gruneisen_parameter": 1.3, "slope_cm-1_per_GPa": 4.8, "kinetic_energy_and_motion": "Te 69%, Gd 25%"}, {"frequency_cm-1": 144, "symmetry": "B3u", "allowed_in": "infrared", "gruneisen_parameter": 1.0, "slope_cm-1_per_GPa": 3.7, "kinetic_energy_and_motion": "Te 58%, Ag 42%; stretches Ag–Te"}, {"frequency_cm-1": 144, "symmetry": "B1g", "allowed_in": "Raman", "gruneisen_parameter": 1.0, "slope_cm-1_per_GPa": 3.7, "kinetic_energy_and_motion": "Te 58%, Ag 41%; stretches Ag–Te"}, {"frequency_cm-1": 148, "symmetry": "B2u", "allowed_in": "infrared", "gruneisen_parameter": 0.9, "slope_cm-1_per_GPa": 3.5, "kinetic_energy_and_motion": "Te 47%, Gd 41%; stretches Ag–Te"}, {"frequency_cm-1": 151, "symmetry": "B3g", "allowed_in": "Raman", "gruneisen_parameter": 0.9, "slope_cm-1_per_GPa": 3.6, "kinetic_energy_and_motion": "Te 58%, Gd 38%"}], "bulk_modulus_GPa": 38, "percent_change_of_axes_for_1_percent_of_volume": {"a": 0.26, "b": 0.38, "c": 0.35}}, "ground_state": {"method": "r²SCAN+rVV10", "program": "dft", "energy_above_hull_meV_per_atom": 0, "magnetic_order": "antiferromagnetic"}, "notes_on_the_results": {"notes": ["A separate calculation of its harmonic spectrum, by frozen waves, found no imaginary mode at its own wavevectors.", "The remaining notes are on the crystal's structure and ground state.", "The ground state's band edges weren't searched for again with spin–orbit coupling, so its gap with that may be too wide."]}, "run_times": {"this_property": ["r²SCAN+rVV10 relaxation in a fixed cell, 6 runs (44 atoms, 28 k-points, spin-polarised): from 60 s (1 step) to 7.6 min (5 steps) on 16 vCPUs, summing to 22 min.", "r²SCAN+rVV10 finite-difference Γ-point phonons with their ground state, 3 runs (44 atoms, 16 k-points, spin-polarised): 41 to 77 min each on 16 vCPUs, summing to 3.2 h.", "Together these used 57 vCPU-hours."]}}